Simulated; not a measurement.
{"formula": "CsSbO2", "space_group": "C2/c", "property": "Mössbauer parameters", "of": {"nucleus": "121Sb"}, "method": {"name": "r²SCAN", "program": "dft", "known_error": "In our tests its isomer shifts missed 16 measured ones by 0.5 mm/s on average, and its quadrupole couplings missed 83 measured ones of various elements, three of them Sb's, by 10% in the median."}, "notes": ["The parameters are for atoms at rest. Velocities are for the γ ray of 37.13 keV. The coupling is eQVzz, for the ground level's tabulated quadrupole moment Q of −543 mb (Stone, IAEA, INDC(NDS)-0833, 2021).", "The isomer shift is against InSb, from the density at the nucleus by a straight line that is fitted to the measured shifts of 16 sites. In our tests that line put InSb itself at +0.47 mm/s, and not at zero. How well it ranks similar crystals hasn't been tested.", "Spin–orbit coupling is left out, which can move the gradients at and beside Sb. In our tests it moved some heavy elements' by next to nothing, and Bi's in Bi₂Se₃ by over half.", "The remaining notes are on the crystal's structure and ground state.", "The gap in r²SCAN is typically 20 to 30% too narrow, by our tests."], "values": {"sites": {"Sb": {"isomer_shift_mm_per_s": -0.79, "quadrupole_coupling_mm_per_s": 16.5, "Vzz_1e21_V_per_m2": -37.6, "asymmetry": 0.57, "Vzz_axis": "along b"}}}, "structure": {"cell": {"a": 8.119, "b": 10.004, "c": 5.583, "beta": 121.77}, "sites": [["Cs", "4e", 0, 0.1478, 0.25], ["Sb", "4e", 0, 0.5797, 0.25], ["O", "8f", 0.1706, 0.4577, 0.2012]], "relaxed_in": "r²SCAN", "starting_structure": "a measured one from the Crystallography Open Database"}, "ground_state": {"method": "r²SCAN", "program": "dft", "energy_above_hull_meV_per_atom": 0, "magnetic_order": "none"}, "notes_on_the_results": {"notes": ["By Löwdin's projections, Sb's valence shell holds 1.51 s and 2.05 p electrons, of which the p orbital along the axis of Vzz holds 0.94 electrons, and the two across it 0.55 each on average. These counts move charge from anions to cations, so they compare only between sites with like neighbours, and to about 0.03 electron. In our tests such counts followed large changes of a gradient, but not always those of about 10%. In a few test crystals an s electron was worth about −19 mm/s of shift, and a p electron +1."]}, "run_times": {"this_property": ["r²SCAN single point with electric field gradients (8 atoms, 224 k-points): 12 s on 4 vCPUs (AMD EPYC).", "r²SCAN single point (8 atoms, 224 k-points): 19 s on 4 vCPUs (AMD EPYC).", "Together these used 2.1 vCPU-minutes."]}}